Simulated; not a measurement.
{"formula": "K4LiPu3O8", "space_group": "C2/m", "property": "magnetic ground state among collinear orders", "method": {"name": "r²SCAN+U (U = 1 eV on Pu)", "program": "dft", "known_error": "Our tests don't give its error for the magnetic order of a compound of Np or Pu, and it can choose the wrong order, or give one to a crystal that really has none."}, "notes": ["The moments are spins alone, and a site's is that within a sphere whose radius is about 0.4 of its atom's shortest bond.", "A label such as Pu2 counts that element's sites, in the structure's order.", "The values with spin–orbit coupling rest on a further run, with no atom moved and the spins started along c. All the others leave it out. A small change in an actinide's spin doesn't show that the coupling matters little.", "The polarisation is averaged over about 0.1 eV.", "The moments on plutonium are the spins alone, without the orbital moment, which opposes the spin and is usually as large or larger. The real moments on plutonium, and their order, may be quite different, or they may vanish.", "With a U, an order of the f orbitals can distort a crystal far more than it really does."], "caution": "Some of these results are doubtful; see the notes after them.", "values": {"magnetic_order": "ferrimagnetic", "kind_of_order_is_decided_in_this_method": false, "net_moment_μB_per_formula_unit": 5.0, "magnetisation_T": 0.22, "site_moments_μB": {"Pu2": 3.98, "Pu1": -3.53, "O1": -0.07}, "spin_polarisation_at_fermi_level_percent": 100, "whole_band_gap_of_the_insulating_spin_eV": 1.92, "with_spin_orbit": {"sizes_of_spin_moments_μB": {"Pu": {"from": 3.36, "to": 3.81}}, "net_spin_moment_μB_per_formula_unit": 4.85}, "without_it_on_the_same_k_points": {"sizes_of_spin_moments_μB": {"Pu": {"from": 3.53, "to": 3.98}}, "net_spin_moment_μB_per_formula_unit": 5.0}, "list_of_orders": [{"order": "parallel spins", "energy_meV_per_magnetic_atom": 0}, {"order": "spins opposed in none of the Pu–Pu pairs at 3.51 Å, none at 6.08 Å and all at 6.49 Å", "energy_meV_per_magnetic_atom": 0.1}, {"order": "spins opposed in 1/3 of the Pu–Pu pairs at 3.51 Å, 2/3 at 6.08 Å and 1/3 at 6.49 Å", "energy_meV_per_magnetic_atom": 6.9}, {"order": "spins opposed in 2/3 of the Pu–Pu pairs at 3.51 Å, 2/3 at 6.08 Å and 1/3 at 6.49 Å", "energy_meV_per_magnetic_atom": 9.5}, {"order": "the ground state's order (spins opposed in 2/3 of the Pu–Pu pairs at 3.51 Å, 2/3 at 6.08 Å and 2/3 at 6.49 Å)", "energy_meV_per_magnetic_atom": 9.7}]}, "structure": {"cell": {"a": 12.153, "b": 7.009, "c": 7.374, "beta": 123.27}, "sites": [["K", "2a", 0, 0, 0], ["K", "2b", 0, 0.5, 0], ["K", "4e", 0.25, 0.25, 0], ["Li", "2c", 0, 0, 0.5], ["Pu", "2d", 0, 0.5, 0.5], ["Pu", "4f", 0.25, 0.25, 0.5], ["O", "4i", 0.2399, 0, 0.6872], ["O", "4i", 0.2705, 0, 0.3063], ["O", "8j", 0.0232, 0.2714, 0.3121]], "relaxed_in": "r²SCAN+U (U = 1 eV on Pu)", "starting_structure": "a calculated one from the Alexandria database"}, "ground_state": {"method": "r²SCAN+U", "program": "dft", "energy_above_hull_meV_per_atom": 48}, "notes_on_the_results": {"notes": ["By their coarse meshes of k-points, the list's energies can be several meV off.", "The crystal's structure is within 0.1 Å of space group R-3m.", "The crystal's relaxation began in space group R-3m with 16 atoms in the primitive cell, and didn't keep that symmetry.", "The magnetic order is undecided, since the lowest states are too close to rank with confidence. One of them has opposed spins and no net moment, and the values are for another. Spins are opposed in all of the Pu1–Pu2 pairs at 3.51 Å.", "This is the lowest state found from seven collinear starts. The list's distances and energies, per Pu, are from rougher runs with fewer k-points, on the structure to which parallel spins first relaxed. With the two compared states relaxed and with the full k-points, this state lies 0.7 meV per Pu below parallel spins. The list leaves out further states, from +11.1 up.", "This order ends lower than in the list, after a relaxation that shifts atoms by up to 0.05 Å.", "Parallel spins gain 11.5 meV per Pu by a distortion that changes the crystal's symmetry, to which an opposed order led, and the comparison allows for that. Much of that gain may come from another filling of the f orbitals, and not from the atoms' moves.", "The electrons with a U may settle in several states, and this is the lowest that a search found in this cell. The orbitals with a U have less symmetry than the starting structure, and the atoms were free to follow.", "The ground state's Fermi level lies about 0.2 eV above a gap of about 0.8 eV, with 1 electron between them for every 16 atoms. It is a half-metal, with its gap in the minority spin.", "The crystal comes out as a metal with its U, which suits insulators: a U favours moments, and an order of charges or orbitals that would open a gap can be missed."]}}